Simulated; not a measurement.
{"formula": "CaLaAgFeO6", "space_group": "Pc", "property": "band gap", "method": {"name": "HSE06, without phonons or spin–orbit coupling", "program": "dft", "known_error": "In our tests on 44 magnetic insulators of 3d metals, HSE06 missed the measured gap, mostly an edge of absorption, by 0.7 eV on average, and was usually too wide."}, "notes": ["Whether the gap is direct is judged in the zone of the magnetic cell, which is twice as large as the crystal's primitive cell and folds its bands.", "The remaining notes are on the crystal's structure and ground state.", "r²SCAN+U can choose the wrong magnetic order, or give one to a crystal that really has none."], "values": {"band_gap_eV": 1.63, "gap_type": "direct", "least_direct_gap_eV": 1.63, "sizes_of_the_largest_moments_within_atomic_spheres_μB": {"Fe": 3.15}}, "structure": {"cell": {"a": 5.464, "b": 6.32, "c": 9.295, "beta": 127.08}, "sites": [["Ag", "2a", 0, 0.2298, 0], ["Ca", "2a", 0.2656, 0.1642, 0.7504], ["La", "2a", 0.7301, 0.3484, 0.2519], ["Fe", "2a", 0.4927, 0.2127, 0.5092], ["O", "2a", 0.1526, 0.2025, 0.2601], ["O", "2a", 0.2756, 0.389, 0.5472], ["O", "2a", 0.37, 0.0582, 0.0564], ["O", "2a", 0.6566, 0.4113, 0.9512], ["O", "2a", 0.7353, 0.1038, 0.459], ["O", "2a", 0.8583, 0.276, 0.7453]], "relaxed_in": "r²SCAN+U (U = 2.5 eV on Fe)", "starting_structure": "a calculated one from the Materials Project"}, "ground_state": {"method": "r²SCAN+U", "program": "dft", "energy_above_hull_meV_per_atom": 81, "band_gap_eV": 0.7, "magnetic_order": "antiferromagnetic"}, "run_times": {"this_property": ["HSE06 single point with band energies (40 atoms, 18 k-points, bands at 7 k-points, spin-polarised): 66 s on 32 vCPUs (AMD EPYC)."]}}